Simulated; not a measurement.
{"formula": "HfTi4S8", "space_group": "R-3m", "property": "orbital make-up of the electronic states", "method": {"name": "r²SCAN, with Löwdin's projections of the states", "program": "our DFT code", "known_error": "In our tests on 61 crystals, our DFT code and VASP agreed within 0.05 eV on a centre and 1 point on a share nine times in ten, but another choice of orbitals often changes a share by 10 to 60% of itself, and typically moves a centre by 0.1 eV, or by 0.3 for an early metal's d and 0.7 for a metal's p."}, "notes": ["Our DFT code projects the states on free atoms' orbitals, made orthogonal by Löwdin's method, and our own script averages over energy, so counts and shares are approximate.", "A shell's centre is the mean energy of the middle 80% of its filled states, over all its element's atoms, and its marks are the means around their 10% and 90% points. Its count includes its share of the bonds, so a formally empty shell has one too.", "Energies are from the Fermi level, and states are counted down to −17 eV. A shell may have gaps between its marks, so its centre is a mean and needn't be a level. Weight in a distant band can pull a mark far out, and the centre too.", "Densities of states are of both spins, and are converged to about 5%, except beside narrow peaks and in dips. Those at the Fermi level are averaged over about 0.1 eV, so beside a steep edge they take in its tail.", "The rest of the states lies in shells that aren't named, such as most elements' outer s, or in no orbital, as between the atoms. Most metals' empty p shells aren't projected on, so their neighbours' counts and shares take in part of that weight.", "These states are calculated without spin–orbit coupling, which would split Hf 5d."], "caution": "The crystal's structure or ground state is in some doubt; see the notes after the results.", "structure": {"cell": {"a": 6.898, "c": 17.717}, "sites": [["Hf", "3a", 0, 0, 0], ["Ti", "3b", 0, 0, 0.5], ["Ti", "9d", 0.5, 0, 0.5], ["S", "6c", 0, 0, 0.2442], ["S", "18h", 0.1641, 0.8359, 0.5822]], "relaxed_in": "r²SCAN", "starting_structure": "a calculated one from the Alexandria database"}, "values": {"filled_shells": {"Hf 5d": {"electrons_per_atom": 2.9, "centre_eV": null, "lower_mark_eV": null, "upper_mark_eV": -0.8}, "Ti 3d": {"electrons_per_atom": 2.7, "centre_eV": -3.32, "lower_mark_eV": null, "upper_mark_eV": -0.3}, "S 3p": {"electrons_per_atom": 4.6, "centre_eV": -4.17, "lower_mark_eV": -5.9, "upper_mark_eV": -2.4}}, "states_at_the_fermi_level_per_eV_per_atom": 0.49, "mean_states_per_eV_per_atom_in_ranges_from_the_fermi_level": {"−1.5 to 0 eV": 0.21, "−0.3 to 0 eV": 0.43, "0 to 0.3 eV": 0.6, "0 to 1.5 eV": 0.93}, "shares_at_the_fermi_level_percent": {"Ti 3d": 78, "S 3p": 12, "Hf 5d": 5, "the rest": 4}, "states_at_the_fermi_level_per_eV_per_atom_of_its_element": {"Hf 5d": 0.35, "Ti 3d": 1.26, "S 3p": 0.096}}, "ground_state": {"method": "r²SCAN", "program": "our DFT code", "energy_above_hull_meV_per_atom": 36, "magnetic_order": "ferrimagnetic", "kind_of_order_is_decided_in_this_method": false}, "notes_on_the_results": {"notes": ["Part of Hf 5d lies far down, among the s bands, which pull its lower mark down to −12.7 eV, and can pull its centre too, which comes out at −5.06 eV, so neither is given as a value.", "Part of Ti 3d lies far down, among the s bands, which pull its lower mark down to −8.2 eV, so that isn't given as a value.", "Within 1.5 eV of the Fermi level the density of states, per eV and atom and averaged over about 0.1 eV, is highest (1.53) at +1.35 eV. Within 1.5 eV of the Fermi level it is lowest (0.029) at −1.25 eV.", "The remaining notes are on the crystal's structure and ground state.", "The magnetic order is undecided, since the lowest states are too close to rank with confidence. DFT often gives a metal weak moments that the real one lacks, so this one's may not be real."]}, "run_times": {"this_property": ["Our DFT code, r²SCAN single point with density of states (13 atoms, 7×7×7 k-mesh, 12×12×12 k-mesh for the density of states, spin-polarised): 52 s on 16 vCPUs (AMD EPYC)."]}}